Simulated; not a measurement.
{"material": "amorphous Hf₃₈Ba₃₇Zr₂₅ oxide", "nominal_atomic_percent": {"Ba": 14.07, "Hf": 14.45, "O": 61.98, "Zr": 9.51}, "how_its_cells_were_made": "The learned potential PET-MAD-S 1.6 cooled 6 melts of about 100 atoms (starting temperature 4400 to 4500 K) at 98 to 99 K/ps, with its pressure corrected to DFT's, to 45% of their starting temperature, and then to 300 K in a few ps. VASP, in r²SCAN+rVV10 without spin, then relaxed each glass's atoms and volume at 0 K. Springs kept the hot anions from pairing. So fast a quench leaves more disorder than a real glass has, and the composition may really crystallise or unmix.", "cell": "Number 5 of 6. One cell's values scatter about the glass's.", "atoms_in_the_cell": {"Ba": 14, "Hf": 15, "O": 62, "Zr": 9}, "structure": {"method": "A learned potential's quench, last relaxed in r²SCAN+rVV10 by our DFT code.", "cubic_cell_side_angstrom": 11.706, "positions_angstrom": {"Ba": [[7.13, 6.28, 8.98], [11.67, 4.06, 2.2], [6.16, 8.56, 2.96], [2.63, 10.85, 8.71], [0.12, 8.51, 2.51], [2.5, 6.33, 7.33], [3.94, 7.58, 10.68], [5.52, 0.78, 3.18], [4.94, 1.54, 6.81], [11.27, 8.43, 9.68], [6.11, 5.02, 5.4], [0.64, 0.42, 2.89], [5.8, 0.41, 10.91], [6.3, 4.27, 0.96]], "Hf": [[8.76, 9.63, 0.43], [10.47, 5.64, 7.24], [0.3, 3.31, 5.8], [0.07, 9.21, 6.22], [8.11, 10.25, 8.38], [9.15, 5.66, 4.05], [3.39, 10.2, 1.21], [8.65, 0.78, 1.56], [9.08, 2.15, 5.1], [8.5, 8.21, 5.93], [1.27, 5.35, 11.01], [3.02, 6.62, 2.38], [9.27, 6.5, 0.97], [1.34, 2.77, 8.78], [2.85, 2.16, 0.64]], "O": [[3.83, 10.16, 10.95], [8.36, 5.35, 11.21], [9.81, 10.55, 2.33], [9.32, 2.48, 10.2], [10.26, 1.99, 1.29], [2.42, 7.91, 3.69], [6.35, 2.46, 9.03], [10.12, 2.44, 6.86], [8.39, 0.84, 3.63], [4.47, 2.66, 11.28], [2.51, 4.38, 9.49], [1.55, 6.88, 9.74], [8.27, 5.28, 2.26], [9.09, 0.34, 8.41], [8.82, 4.28, 8.34], [11.45, 7.31, 6.93], [10.98, 5.51, 0.03], [8.72, 6.26, 6.45], [0.35, 4.31, 7.64], [10.2, 0.05, 5.57], [3.97, 10.8, 6.3], [3.96, 10.41, 3.26], [1.1, 1.33, 0.2], [7.82, 7.93, 1.03], [7.17, 8.49, 7.45], [4.74, 8.31, 5.36], [2.17, 4.04, 0.56], [7.56, 9.85, 4.99], [4.11, 8.21, 1.45], [9.6, 9.37, 7.31], [0.93, 1.72, 6.96], [4.93, 2.91, 4.52], [6.28, 10.97, 8.09], [2.6, 2.31, 2.68], [1.97, 8.74, 6.55], [0.17, 1.08, 9.3], [3.98, 0.47, 1.14], [1.89, 5.22, 3.28], [7.33, 10.8, 1.33], [4.52, 5.35, 2.99], [2.23, 3.72, 5.53], [3.16, 1.92, 8.8], [1.51, 10.26, 1.32], [10.21, 6.22, 9.16], [4.27, 8.45, 8.32], [11.07, 2.39, 4.29], [8.24, 9.51, 10.17], [7.55, 1.93, 6.42], [7.09, 1.82, 1.16], [5.29, 5.29, 10.45], [9.62, 11.58, 11.55], [1.88, 6.66, 0.75], [10.28, 8.3, 0.37], [0.24, 10.5, 7.74], [0.09, 3.53, 10.34], [0.97, 10.17, 4.63], [10.15, 8.86, 4.79], [7.8, 7.11, 4.31], [10.45, 6.39, 2.7], [10.83, 4.95, 5.27], [8.36, 3.86, 4.53], [4.96, 4.63, 7.66]], "Zr": [[4.53, 3.76, 9.46], [8.21, 2.35, 8.32], [10.9, 1.42, 11.11], [9.22, 10.66, 4.24], [10.97, 0.55, 7.47], [3.25, 3.81, 3.81], [9.88, 4.49, 10.22], [5.29, 9.36, 6.99], [2.99, 9.49, 4.85]]}}, "density": {"method": "The volume that VASP's r²SCAN+rVV10 gave after the learned potential's quench.", "known_error": "It was 4% from the measured density (root mean square) in 45 oxide glasses and dense films.", "g_per_cm3": 6.64}, "thermal_conductivity": {"method": "Calculated by the harmonic theory of Allen and Feldman, in r²SCAN+rVV10 without spin, by our plane-wave PAW DFT code. That relaxed the cell's atoms again at its volume, to 0.003 eV/Å, and found its force constants by perturbation theory, at 500 eV and Γ. They were interpolated to 4×4×4 wavevectors, with the long-ranged forces of the Born charges. A mode's diffusivity sums its couplings to the others by the heat flux, and we gave that sum's delta function a Gaussian's standard deviation of 0.92 meV, which is four spacings of the lower half of the modes. The modes have Bose–Einstein statistics, and the structure is frozen at every temperature. Anharmonicity, the long free paths of sound waves, any electrons' heat and a film's interfaces are left out.", "known_error": "It usually reads low, and it failed its check on films. For about 55 bulk oxide glasses at room temperature, it gave a median 0.8 of the measured value, and 0.65 to 1.1 for eight in ten. About a quarter of those were measured as diffusivities, which we multiplied by our own heat capacities. For 19 oxide and nitride films the median was 0.8 too, but that range was 0.5 to 1.6, and it predicted the changes between one laboratory's films no better than assuming none. In–Zn and In–Ga–Zn oxides read 0.45 to 0.75, and no oxide of Hf or Zr could be checked. Other temperatures are nearly unchecked, and the cold values can be much lower still, as Si₃N₄'s was at 100 K.", "at_300_k_w_per_m_k": 0.585, "along_x_y_and_z_at_300_k_w_per_m_k": [0.547, 0.604, 0.604], "by_temperature_w_per_m_k": {"100 K": 0.328, "150 K": 0.428, "200 K": 0.5, "250 K": 0.55, "300 K": 0.585, "400 K": 0.627, "500 K": 0.65, "600 K": 0.664}}, "dielectric_response": {"method": "Perturbation theory in r²SCAN+rVV10 by our DFT code, on a shifted 2×2×2 mesh, with the ions' part from the harmonic modes at Γ. One soft mode can dominate that part in a cell.", "known_error": "These weren't themselves checked against measurements. In 356 oxide cells both constants were a median 2% above those of a method in VASP, whose static constant erred by about 25% against measured oxides. That one was 1.6 to 1.8 times too high for five of nine films with much La or Zr, and only 0.4 to 0.6 of the four highest measured constants, those of Nb₂O₅, SrTa₂O₆, LaLuO₃ and a bismuth borate.", "electronic_dielectric_constant": 3.82, "static_dielectric_constant": 15.8, "mean_born_charges_e": {"Ba": 2.77, "Hf": 4.56, "O": -2.42, "Zr": 4.73}}, "run_times": ["r²SCAN+rVV10 relaxation, perturbation theory with a field and Allen–Feldman sums in our DFT code (100 atoms): 769 s on 16 vCPUs (AMD EPYC)."]}